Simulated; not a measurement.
{"formula": "ScTiCo4Al2", "space_group": "P4/mmm", "property": "relaxed structure and formation energy", "method": {"name": "r²SCAN", "program": "dft", "known_error": "On magnetic metals in our tests, it missed measured formation enthalpies by 0.08 eV per atom and volumes by 2% on average. Its competing phases and elements may have used one too. Put on one zero, their energies agreed within 0.13 meV per atom in nine of ten, but about one magnetic run in fifty ended in another state."}, "notes": ["A learned potential took the relaxation's first steps, and DFT finished it. No distortion of lower symmetry was looked for, except any that an order of spins or orbitals brings, so the crystal may be unstable against one.", "The hull is built from a list of measured and predicted phases of these elements, in the same method. Most of those were relaxed by a learned potential and then loosely by DFT, which in a few left the potential's cell as it was.", "In our tests the cohesive energies of 22 transition metals missed by 0.4 eV per atom on average, and a compound carries its elements' errors in proportion.", "The states at the Fermi level are averaged over about 0.1 eV.", "A label such as Al1 counts that element's sites, in the structure's order.", "Our list of phases has no other structure of this formula, so none was compared.", "r²SCAN puts the magnetic metals Cr, Fe and Co too low in energy beside many of their compounds, so one that has been made can seem unstable, most of all where that element is among its competing phases. In our tests, the formation energies of CoSb, Co₂P, Zr₂Co, HfCo₂, FeGe, FeSi and Cr₃Si lay about 0.1 to 0.2 eV per atom above measured ones, but those of Pt's alloys with Cr or Fe (CrPt₃, FePt, FePt₃ and Fe₃Pt) lay about as far below.", "r²SCAN can give a metal moments that are too large, or that the real one lacks, and can choose the wrong order."], "caution": "Some of these results are doubtful; see the notes after them.", "structure": {"cell": {"a": 4.145, "c": 5.949}, "sites": [["Sc", "1a", 0, 0, 0], ["Ti", "1d", 0.5, 0.5, 0.5], ["Co", "4i", 0, 0.5, 0.2609], ["Al", "1b", 0, 0, 0.5], ["Al", "1c", 0.5, 0.5, 0]], "relaxed_in": "r²SCAN", "before_relaxation": {"source": "a guess, made by putting other elements into another crystal's structure, and relaxing or resizing it with learned potentials", "space_group": "P4/mmm", "cell": {"a": 4.131, "c": 5.875}, "sites": [["Sc", "1a", 0, 0, 0], ["Ti", "1d", 0.5, 0.5, 0.5], ["Co", "4i", 0, 0.5, 0.2606], ["Al", "1b", 0, 0, 0.5], ["Al", "1c", 0.5, 0.5, 0]]}}, "values": {"formation_energy_eV_per_atom": -0.527, "energy_above_hull_meV_per_atom": 0, "cohesive_energy_eV_per_atom": 4.88, "band_gap_eV": 0.0, "states_at_fermi_level_per_eV_per_atom": 0.24, "unenhanced_sommerfeld_coefficient_mJ_per_K2_per_mol_of_atoms": 0.56, "density_g_per_cm3": 6.21, "volume_Å3_per_atom": 12.78, "magnetic_order": "antiferromagnetic", "kind_of_order_is_decided_in_this_method": true, "net_moment_μB_per_formula_unit": 0.0, "dimensions_of_bonding": 3, "is_polar": false, "nearest_neighbours_Å": {"Co–Al": 2.51, "Ti–Co": 2.51, "Sc–Co": 2.59}, "neighbours": {"Sc": "8 Co at 2.59 Å and 6 Al (4 at 2.93 and 2 at 2.97 Å)", "Ti": "8 Co at 2.51 Å and 6 Al (4 at 2.93 and 2 at 2.97 Å)", "Co": "2 Ti at 2.51 Å, 4 Al (2 at 2.51 and 2 at 2.59 Å), 2 Sc at 2.59 Å and 5 Co (1 at 2.84 and 4 at 2.93 Å)", "Al1": "8 Co at 2.51 Å, 4 Ti at 2.93 Å and 2 Sc at 2.97 Å", "Al2": "8 Co at 2.59 Å, 4 Sc at 2.93 Å and 2 Ti at 2.97 Å"}, "lowest_mixture_of_other_formulas": [{"formula": "Co2TiAl", "space_group": "Fm-3m", "share_of_atoms": 0.5, "formation_energy_eV_per_atom": -0.604, "structure_is_from": "the Materials Project"}, {"formula": "Sc2Co3Al", "space_group": "P6_3/mmc", "share_of_atoms": 0.375, "formation_energy_eV_per_atom": -0.382, "structure_is_from": "Alexandria"}, {"formula": "CoAl", "space_group": "Pm-3m", "share_of_atoms": 0.125, "formation_energy_eV_per_atom": -0.537, "structure_is_from": "the Materials Project"}], "energy_above_that_mixture_meV_per_atom": -15}, "notes_on_the_results": {"notes": ["The formation energy is relative to hcp Sc (ferromagnetic in r²SCAN, unlike the real metal; the moments lower that metal by about 40 meV per Sc atom), ω-Ti (lower in r²SCAN than its usual form), ferromagnetic fcc Co (lower in r²SCAN than its usual form) and fcc Al.", "The relaxed crystal is itself among the listed phases, one built by analogy with a form of ScTiNi₄Al₂.", "In its magnetic order, a distortion strains the crystal by up to 1.1%, which is averaged out in the structure that is given.", "Its electrons could fill whole bands, but these overlap the next by at least 1.69 eV."]}, "run_times": {"relaxation_and_ground_state": ["The learned potential PET-OMat, first guess at the structure, which DFT may not use (8 atoms): 17 s on 4 vCPUs (Intel Xeon).", "r²SCAN single point, 10 runs (8 atoms): from 10 s (96 k-points, spin-polarised) to 32 s (864 k-points, spin-polarised) on 4 vCPUs (AMD EPYC), summing to 3.0 min.", "r²SCAN single point, 6 runs (16 atoms, spin-polarised): from 12 s (256 k-points, light settings) to 28 s (432 k-points) on 16 vCPUs (AMD EPYC), summing to 2.1 min.", "r²SCAN relaxation, 6 runs (spin-polarised): from 12 s (8 atoms, 392 k-points, 4 steps) to 38 s (16 atoms, 432 k-points, 6 steps) on 16 vCPUs (AMD EPYC), summing to 2.2 min.", "r²SCAN single point, 3 runs (8 atoms, 490 k-points, spin-polarised, light settings): 2.8 to 7.5 min each on 4 vCPUs (AMD EPYC), summing to 15 min.", "r²SCAN single point, 3 runs (16 atoms, 256 k-points, spin-polarised, light settings): 14 to 45 s each on 16 vCPUs (AMD EPYC), summing to 92 s.", "r²SCAN single point with band energies (16 atoms, 432 k-points, bands at 189 k-points, spin-polarised): 37 s on 16 vCPUs (AMD EPYC).", "Together these used 2.9 vCPU-hours."]}}